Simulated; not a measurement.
{"formula": "SeS2", "space_group": "P1", "property": "Bader charges", "method": {"name": "r²SCAN+rVV10, with Bader's analysis of the density", "program": "our DFT code", "known_error": "In our tests on over 100 crystals, our DFT code's and VASP's mean charges of an element differed by 0.01 e in the median, and by about 0.3 e at most, in perchlorates, where our DFT code's match a calculation with all the electrons."}, "notes": ["Sites are numbered by element in the order of the structure's list, and are given only where an element's atoms differ by 0.05 e or more.", "A Bader charge is not an oxidation state: in a salt it's usually smaller, and in an alloy it also counts how the atoms share the space.", "Our own script averages the atoms' charges, and gives any maximum of the density on a bond between two like atoms of a non-metal or metalloid to those atoms.", "The remaining notes are on the crystal's structure and ground state.", "The gap in r²SCAN+rVV10 is typically 20 to 30% too narrow, by our tests."], "values": {"mean_charges_e": {"Se": 0.18, "S": -0.09}, "charges_of_unlike_sites_e": {"S1": -0.12, "S2": -0.06, "S3": -0.11, "S4": -0.06}, "mean_basin_volumes_Å3": {"Se": 31.2, "S": 26.1}}, "structure": {"cell": {"a": 5.006, "b": 6.242, "c": 6.708, "alpha": 111.83, "beta": 101.57, "gamma": 110.14}, "sites": [["Se", "1a", 0, 0, 0], ["Se", "1a", 0.5018, 0.7573, 0.4695], ["S", "1a", 0.2231, 0.1607, 0.3757], ["S", "1a", 0.5373, 0.6671, 0.9364], ["S", "1a", 0.6181, 0.1232, 0.4623], ["S", "1a", 0.6185, 0.5357, 0.1529]], "relaxed_in": "r²SCAN+rVV10", "starting_structure": "a calculated one from the Alexandria database"}, "ground_state": {"method": "r²SCAN+rVV10", "program": "our DFT code", "energy_above_hull_meV_per_atom": 107, "magnetic_order": "none"}, "notes_on_the_results": {"notes": ["The remaining notes are on the crystal's structure and ground state.", "Another structure of this formula, one from Alexandria in space group P1 too but with its atoms arranged differently, lies 62 meV per atom below the crystal."]}, "run_times": {"this_property": ["Our DFT code, r²SCAN+rVV10 single point with Bader charges (6 atoms, 240 k-points): 12 s on 16 vCPUs (AMD EPYC)."]}}